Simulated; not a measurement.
{"formula": "Rb2TeO3", "space_group": "C2/m", "property": "band gap", "method": {"name": "HSE06, without phonons or spin–orbit coupling, but for the values that name the coupling", "program": "dft"}, "notes": ["HSE06's band edges were sought on its k-mesh, at points where the ground state's bands lie at or near their edges, and where its own levels pointed to a narrower gap. So a place that symmetry doesn't fix is usually taken from those bands, and is only rough.", "The change that spin–orbit coupling makes to the gap is from HSE06 made self-consistent with it.", "Coordinates of k are in the reciprocal axes of the conventional cell.", "The remaining notes are on the crystal's structure and ground state.", "A real form can lie above another if it is made at high pressure or temperature. DFT can also misrank two forms, as r²SCAN puts rutile above anatase, and hcp Co above bcc."], "caution": "The crystal's structure or ground state is in some doubt; see the notes after the results.", "values": {"band_gap_eV": 4.78, "gap_type": "indirect", "valence_top_at": "zone-boundary point k = (0.5, 0.5, −0.5)", "conduction_bottom_at": "near k = (0, 0.58, 0)", "least_direct_gap_eV": 4.93, "least_direct_gap_at": "near k = (0, 0.58, 0)", "band_gap_with_spin_orbit_eV": 4.77, "least_direct_gap_with_spin_orbit_eV": 4.92}, "structure": {"cell": {"a": 11.636, "b": 6.448, "c": 7.506, "beta": 93.78}, "sites": [["Rb", "2a", 0, 0, 0], ["Rb", "2c", 0, 0, 0.5], ["Rb", "4i", 0.3187, 0, 0.3663], ["Te", "4i", 0.3353, 0, 0.8452], ["O", "4i", 0.1822, 0, 0.7594], ["O", "8j", 0.1095, 0.2775, 0.2812]], "relaxed_in": "r²SCAN", "starting_structure": "a calculated one from the Materials Project"}, "ground_state": {"method": "r²SCAN", "program": "dft", "energy_above_hull_meV_per_atom": 11, "band_gap_eV": 3.96, "band_gap_with_spin_orbit_eV": 3.96, "magnetic_order": "none"}, "notes_on_the_results": {"notes": ["The remaining notes are on the crystal's structure and ground state.", "The crystal lies 11 meV per atom above another structure of this formula, one built by analogy with a form of K₂TeO₃, in space group P-3."], "on_the_method": {"known_error": "In our tests on crystals other than halides to which it gave 4 to 6 eV, HSE06 missed 14 measured band gaps by 0.4 eV on average, nearly always too narrow, and 28 edges of absorption by as much, either way."}}, "run_times": {"this_property": ["HSE06 single point with band energies, 2 runs (12 atoms, 18 k-points): 9 s (bands at 2 k-points) and 20 s (bands at 8 k-points) on 16 vCPUs (AMD EPYC).", "HSE06+SOC single point with band energies (12 atoms, 18 k-points, bands at 2 k-points): 57 s on 16 vCPUs (AMD EPYC).", "Together these used 23 vCPU-minutes."]}}